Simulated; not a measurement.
{"formula": "C15H10N4O2", "space_group": "P-1", "property": "refractive index and optical absorption", "method": {"name": "r²SCAN+rVV10 by independent particles, moved to HSE06's gap, without excitons, local fields, phonons or spin–orbit coupling", "program": "dft", "known_error": "In our tests on three crystals of molecules or rare-gas atoms the refractive index was 6 to 9% too high, partly because their relaxed cells are denser than the measured ones."}, "notes": ["Local fields, which are strong in a molecule or a molecular ion, would lower the index most along its bonds, and can halve the birefringence, though they hardly changed a carbonate's.", "The onsets rest on HSE06's gap, which is too narrow in such crystals, and leave out excitons, which lower a real edge and so take back much of that error, or reverse it. In our two tests, that gap lay 0.3 and 0.4 eV above the measured edge of absorption.", "Coordinates of k are in the reciprocal axes of the conventional cell.", "The remaining notes are on the crystal's structure and ground state.", "In a crystal of molecules, the gap in r²SCAN+rVV10 was typically 35 to 45% narrower than by G₀W₀ in our tests."], "structure": {"cell": {"a": 6.781, "b": 7.945, "c": 11.715, "alpha": 85.59, "beta": 82.71, "gamma": 73.07}, "sites": [["C", "2i", -0.0027, 0.2457, 0.0469], ["C", "2i", 0.0473, 0.3579, 0.1171], ["C", "2i", 0.1492, 0.1698, 0.9609], ["C", "2i", 0.2408, 0.3925, 0.1025], ["C", "2i", 0.2444, 0.0948, 0.5102], ["C", "2i", 0.2637, 0.5294, 0.735], ["C", "2i", 0.2597, 0.8344, 0.6595], ["C", "2i", 0.2549, 0.9221, 0.5435], ["C", "2i", 0.25, 0.1392, 0.3925], ["C", "2i", 0.2684, 0.6285, 0.5266], ["C", "2i", 0.2659, 0.7977, 0.4636], ["C", "2i", 0.264, 0.0138, 0.3124], ["C", "2i", 0.2707, 0.8402, 0.3467], ["C", "2i", 0.3446, 0.2026, 0.9457], ["C", "2i", 0.3939, 0.3134, 0.0155], ["H", "2i", 0.1185, 0.0843, 0.902], ["H", "2i", 0.1511, 0.7819, 0.9398], ["H", "2i", 0.2326, 0.1926, 0.5722], ["H", "2i", 0.2451, 0.2732, 0.364], ["H", "2i", 0.2681, 0.053, 0.2216], ["H", "2i", 0.2775, 0.7429, 0.2852], ["H", "2i", 0.3227, 0.4005, 0.6976], ["H", "2i", 0.3638, 0.5423, 0.7975], ["H", "2i", 0.4573, 0.1388, 0.8769], ["H", "2i", 0.4566, 0.6604, 0.9975], ["O", "2i", 0.2653, 0.8914, 0.7517], ["O", "2i", 0.2769, 0.4874, 0.4911], ["N", "2i", 0.0585, 0.5418, 0.7933], ["N", "2i", 0.0607, 0.5482, 0.2442], ["N", "2i", 0.2395, 0.5102, 0.1828], ["N", "2i", 0.2615, 0.661, 0.6435]], "relaxed_in": "r²SCAN+rVV10", "starting_structure": "a measured one from the Crystallography Open Database"}, "values": {"refractive_index_at_long_wavelengths": 1.85, "electronic_permittivity": 3.41, "refractive_index_at_589_nm": 1.91, "refractive_index_at_589_nm_by_polarisation": {"at 35° from a": 1.7, "at 46° from b": 1.9, "at 39° from c": 2.11}, "birefringence_at_long_wavelengths": 0.368, "birefringence_at_589_nm": 0.415, "abbe_number": 17, "onset_of_direct_absorption_at_1_per_μm_eV": 3.86, "onset_above_band_gap_eV": 0.53, "onset_of_direct_absorption_at_10_per_μm_eV": 4.26, "direct_absorption_at_589_nm_per_μm": 0, "efficiency_of_an_ideal_solar_cell_0.5_μm_thick_by_direct_absorption_percent": 0.6}, "ground_state": {"method": "r²SCAN+rVV10", "program": "dft", "energy_above_hull_meV_per_atom": 254, "magnetic_order": "none"}, "notes_on_the_results": {"notes": ["Every transition is moved up by 0.76 eV, which makes the least direct gap 3.44 eV, as in HSE06. The band gap in HSE06 is 3.33 eV, and without phonons nothing is absorbed between the two.", "The transition across r²SCAN+rVV10's least direct gap, at a point near k = (0.48, 0.26, −0.02), is forbidden or nearly so: its Kane energy 2|p|²/m is under 0.01 eV. The first transition at that point whose mean Kane energy is 1 eV or more lies 1.23 eV higher.", "Direct absorption that is under 1 per μm, but can still matter in a thick piece, begins at the least direct gap of 3.44 eV.", "Some polarisation reaches 1 per μm at 3.59 eV, and at 4.04 eV all of them do, a spread of 0.45 eV. The first polarisation lies at 28° from c and the last at 29° from a, 78° apart. In between, the strongest absorption falls back to 0.63 per μm, at 3.74 eV.", "Up to 10 eV, the mean ε₂, smoothed by 0.1 eV, has peaks of 5.4 at 4.7 eV, 6.4 at 5.2 eV and 1.9 at 8.5 eV.", "The remaining notes are on the crystal's structure and ground state.", "Its volume ends 6% smaller than in the measured structure from which it began. The calculation leaves out thermal and zero-point expansion."]}, "run_times": {"this_property": ["HSE06 single point with band energies (62 atoms, 18 k-points, bands at 8 k-points): 42 s on 32 vCPUs (Intel Xeon).", "r²SCAN+rVV10 single point with independent-particle optics (62 atoms, 32 k-points, 16-point k-mesh for the optics, 249 bands, k·p interpolation between the k-points): 84 s on 16 vCPUs (Intel Xeon).", "r²SCAN+rVV10 single point with independent-particle optics (62 atoms, 32 k-points, 1 k-point for the optics, 86 empty bands): 54 s on 16 vCPUs (Intel Xeon).", "Together these used 59 vCPU-minutes."]}}